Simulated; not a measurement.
{"property": "migration barrier of a dopant or an impurity", "host": "LiTaO3", "host_structure": "rhombohedral", "guest": "Ru", "defect": "interstitial Ru", "charge": 4, "unpaired_electrons": 2, "choice_of_charge": "A rough first look in r²SCAN tried the charges +4, +3, +2 and +1. This one was taken as the lowest of those over part of the gap. It needn't be the stable one at a given Fermi level.", "definition": "The highest point of the lowest path that was found on which the guest can travel without end in at least one direction, counted from the defect's lowest form (a form is a relaxed local minimum), at a fixed charge and spin. As for diffusion in equilibrium, the path needn't pass through that form, though a guest that starts there has to get out of it first. The guest may take a host atom's site while that atom stays beside it (within 3.3 Å for the lowest form, unless the path has a lower one, and about 4.7 Å on the way, or 0.3 Å more in the larger cell). It leaves out the energy to form the defect, and any trapping at others.", "method": "Plane-wave PAW DFT in our DFT code, on the host's r²SCAN lattice, with the supercell fixed and all atoms free. Forms were relaxed from many starts and joined by climbing-image elastic bands, in r²SCAN at 420 eV, in 80 sites with one mean-value k-point. The search then went on from its low forms and hops in 250 sites with the Γ point. In all it took 267 relaxations and 209 bands in r²SCAN. r²SCAN's barrier is from single points on the deciding structures, at 520 eV with one mean-value k-point. HSE06's adds to each of those the change from r²SCAN to HSE06 in the 80-site cell, where both relaxed the forms and the bands. HSE06 had no search of its own. The number of unpaired electrons was held, and a path on which it changes could be lower. A charged cell has a uniform background, and no correction, which would nearly cancel in a barrier. There is no zero-point, thermal, spin–orbit or added dispersion term.", "known_errors": "Against measured barriers of interstitials, r²SCAN missed 13 in covalent semiconductors, mostly silicon, by 0.11 eV on average (at worst 0.75 too low); 5 of H, Li and He in TiO₂, SnO₂ and In₂O₃ by 0.42 eV on average (at worst 1.15 too low); and 10 loosely measured ones, most in nitrides, by 0.43 eV on average (at worst 1.15 too low). HSE06 did about as well. None was of a halogen or in HfO₂, ZrO₂ or Al₂O₃, and a measured barrier can include trapping or be along a harder direction. The search can miss a lower form or path. A second one, with other random starts and twice the effort, moved 3 of 97 barriers by over 0.1 eV. VASP, on the same structures, came within 0.02 eV of 18 r²SCAN barriers of closed-shell defects in hosts with a gap, on average, and 0.11 at worst.", "doubts": ["Some of these results are doubtful; see the notes after them."], "migration_barrier_eV": {"r2SCAN": 3.15, "HSE06": 3.19}, "r2SCAN_barrier_is_for_travel": "in all three dimensions", "directions": {"about": "These are r²SCAN's as relaxed, and those by extent count from form A. Directions and planes are in the conventional cell, and stand for their equivalents, which together may span more dimensions than one path does. All but the lowest had a lighter search, and so are upper bounds.", "r2SCAN_barriers_by_extent_of_travel_eV": {"in all three dimensions": 3.15}, "if_it_never_rests_on_a_host_site": {"r2SCAN_barrier_eV": 3.57, "from_a_form_whose_r2SCAN_energy_is_eV": 0.28, "which_is": "Ru between the sites. Nearest to the guest are 6 O at 1.97 to 2.02 Å and 1 Li at 2.32 Å."}}, "path": {"about": "Structures and energies here are r²SCAN's as relaxed, before the final single points, and energies count from form A. A letter stands for all of a form's copies by symmetry, and a hop may be taken either way. Up to five of the lowest forms are listed, with those on the path. Other atoms than those named may lie well off their sites.", "forms": {"A": {"r2SCAN_energy_eV": 0.0, "is": "Ru on a site of Li, with a displaced Li atom 3.0 Å from it. Nearest to the guest are 6 O at 1.93 to 2.06 Å."}, "B": {"r2SCAN_energy_eV": 0.28, "is": "Ru between the sites. Nearest to the guest are 6 O at 1.97 to 2.02 Å and 1 Li at 2.32 Å."}, "C": {"r2SCAN_energy_eV": 0.47, "is": "Ru 0.5 Å from a site of Li, with a displaced Li atom 2.2 Å from it. Nearest to the guest are 6 O at 1.96 to 2.02 Å and 1 Li at 2.25 Å."}, "D": {"r2SCAN_energy_eV": 0.83, "is": "Ru on a site of Ta, with a displaced Li atom 3.0 Å from it, and a host atom on another element's site. Nearest to the guest are 6 O at 1.91 to 2.14 Å."}, "E": {"r2SCAN_energy_eV": 0.88, "is": "Ru on a site of Ta, with a displaced Li atom 3.0 Å from it, and a host atom on another element's site. Nearest to the guest are 6 O at 1.84 to 2.13 Å."}, "F": {"r2SCAN_energy_eV": 2.86, "is": "Ru between the sites. Nearest to the guest are 5 O at 1.88 to 2.07 Å."}, "G": {"r2SCAN_energy_eV": 2.93, "is": "Ru between the sites. Nearest to the guest are 5 O at 1.89 to 2.03 Å."}}, "hops": [{"hop": 1, "between": ["A", "C"], "largest_moves": "Li by 3.9 Å", "r2SCAN_energies_along_it_eV": [0.0, 0.52, 2.03, 2.75, 2.31, 1.6, 1.17, 0.85, 0.58, 0.47]}, {"hop": 2, "between": ["F", "C"], "largest_moves": "Ru by 1.4 Å", "r2SCAN_energies_along_it_eV": [2.86, 3.0, 3.13, 3.15, 1.86, 0.65, 0.47], "is_the_highest": true, "its_moments_or_occupations_change_on_the_way": true}, {"hop": 3, "between": ["G", "F"], "largest_moves": "Ru by 0.7 Å", "r2SCAN_energies_along_it_eV": [2.93, 3.0, 2.93, 2.89, 2.86]}, {"hop": 4, "between": ["B", "G"], "largest_moves": "Li by 1.2 Å and Ru by 1.0 Å", "r2SCAN_energies_along_it_eV": [0.28, 0.36, 0.43, 0.76, 2.12, 3.0, 2.93]}], "a_sequence_of_hops_that_repeats": [1, 2, 3, 4, 4, 3, 2, 1], "at_the_highest_saddle": "Nearest to the guest are 5 O at 1.88 to 2.16 Å and 1 Li at 2.33 Å."}, "r2SCAN_as_relaxed_by_sites_in_the_supercell_eV": {"80": 3.1, "250": 3.15, "80, for the larger cell's form and saddle": 3.1}, "structures": {"about": "The cells are the host's r²SCAN ones. The atoms are those within 4.5 Å of the guest, in Å from it, as r²SCAN relaxed them. The saddle needn't lie beside the lowest form.", "space_group": "R3c (161)", "conventional_cell_ang": [[5.137, 0.0, 0.0], [-2.568, 4.449, 0.0], [0.0, 0.0, 13.802]], "supercell_ang": [[0.0, 0.0, -13.802], [0.0, 14.829, 4.601], [12.842, 7.414, -4.601]], "lowest_form": ["Ru 0.00 0.00 0.00", "O -1.73 -0.01 0.86", "O 1.50 -0.15 -1.28", "O -0.62 1.38 -1.33", "O 0.91 1.56 0.90", "O -0.84 -1.34 -1.31", "O 0.93 -1.61 0.88", "Ta 0.01 -0.02 -2.88", "Li 0.00 -3.01 -0.44", "Ta 0.05 3.08 -0.41", "Ta -2.68 -1.56 -0.40", "Ta 2.70 -1.59 -0.38", "O -1.57 -2.75 0.89", "O -1.53 2.79 0.90", "O 3.22 -0.08 0.90", "Ta 2.66 1.46 1.92", "Ta -2.58 1.58 1.94", "O -0.98 1.32 3.21", "O 1.67 0.19 3.21", "Li -2.59 1.48 -2.06", "O -0.66 -1.53 3.24", "Li 2.62 1.50 -2.06", "Ta -0.03 -3.03 2.09", "O 1.83 -2.99 -1.39", "O -3.52 -0.18 -1.39", "O 1.66 3.14 -1.40", "Li 0.07 -3.02 -2.51", "Li 0.02 2.97 2.63", "Li 2.61 -1.49 2.63", "Li -2.58 -1.51 2.66", "O -1.64 0.15 -3.71", "O 1.00 1.32 -3.71", "O 0.68 -1.54 -3.73", "Ta 0.03 0.02 4.18", "O -4.08 -1.63 0.94"], "highest_saddle": ["Ru 0.00 0.00 0.00", "O 0.11 1.60 0.99", "O 0.94 -0.52 -1.63", "O 0.09 -1.82 0.72", "O -1.10 1.10 -1.27", "O 2.03 -0.18 0.73", "Li -1.19 -0.49 1.95", "O -2.55 -0.22 0.82", "O -1.66 -1.51 -1.52", "Ta 1.99 -1.91 -0.49", "Ta -0.77 -0.27 -2.91", "Ta -0.73 2.96 -0.45", "Ta 1.94 1.36 2.04", "Li 1.90 1.30 -2.19", "O 0.85 -0.01 3.17", "O 0.91 2.95 -1.43", "O -2.32 2.61 0.81", "O -1.72 0.98 3.12", "Li 1.83 -1.71 2.72", "Ta -3.29 -1.70 -0.51", "O 1.17 -3.28 -1.45", "O -1.34 -1.77 3.19", "Ta -0.82 -3.30 1.90", "Li -0.77 2.73 2.68", "O -2.39 -2.97 0.87", "O 2.82 2.56 0.88", "Li -0.74 -3.22 -2.11", "O 0.24 1.09 -3.77", "Ta -3.32 1.31 1.81", "O 3.54 -1.55 -1.42", "O 2.74 -2.97 0.90", "O 3.77 1.18 -1.42", "O -0.07 -1.75 -3.82", "Li -3.42 1.28 -2.16", "O -0.06 4.23 0.85", "O 1.16 2.71 3.20", "Ta -0.70 -0.22 4.34", "O -2.41 -0.02 -3.76"]}, "notes_on_the_results": {"doubts": ["In r²SCAN the search met a form with two or more host atoms on other elements' sites, 1.9 eV under the path's top. It doesn't follow such forms, and a path through them could be lower."]}, "warnings_in_any_run_including_those_set_aside": {"cutoff_below_recommended": "The cutoff of 420 eV is below the recommended 500 eV.", "changed_orbitals": "An atom's p, d or f electrons moved to other orbitals or atoms between two SCF runs.", "changed_spin": "The magnetic moment of an atom or the cell changed by 0.7 Bohr magnetons between two SCF runs.", "lost_moment": "An atom or the cell lost its initial magnetic moment.", "neb_electronic_states": "The barrier may be based on energies from two different electronic states.", "neb_end_point": "The last end point is at least 0.060 eV higher than another geometry on the same side of the energy maximum, so the barrier from this end point is underestimated."}, "run_times": ["a first look at one charge, with several r²SCAN relaxations side by side, in our DFT code (81 atoms): 450 s on 16 vCPUs (AMD EPYC).", "a stretch of the search, which is many r²SCAN relaxations and elastic bands, in our DFT code, 11 runs (81 to 251 atoms): 2,601 to 7,863 s each on 16 vCPUs (AMD EPYC).", "a stretch of the search, which is many r²SCAN relaxations and elastic bands, in our DFT code (81 atoms): 7,021 s on 32 vCPUs (AMD EPYC).", "r²SCAN single point, in our DFT code, 4 runs (81 atoms): 12 to 16 s each on 16 vCPUs (AMD EPYC).", "r²SCAN single point, at the higher cutoff and on the finer mesh, in our DFT code, 4 runs (251 atoms): 130 to 163 s each on 16 vCPUs (AMD EPYC).", "relaxations in r²SCAN and then in HSE06, in our DFT code (81 atoms): 204 s on 16 vCPUs (AMD EPYC).", "elastic bands in r²SCAN and then in HSE06, with their ends' relaxations, in our DFT code, 3 runs (81 atoms): 1,069 to 1,515 s each on 16 vCPUs (AMD EPYC).", "HSE06 single point, in our DFT code (81 atoms): 92 s on 16 vCPUs (AMD EPYC)."]}